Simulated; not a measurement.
{"formula": "Co3Sn2S2", "space_group": "R-3m", "property": "relaxed structure and ground state", "method": {"name": "rVV10", "program": "VASP 6.6.1", "in_general": "The crystal is relaxed with density functional theory in VASP, a plane-wave PAW code, using rVV10, a nonlocal van der Waals functional, with spin. DFT starts from a learned potential's guess (PET-MAD or PET-OMat) where that lies near the starting structure, and from the starting structure too where the guess goes far. A few collinear magnetic orders are tried wherever a moment survives, and the relaxation keeps the starting symmetry unless such an order lowers it. All this is at 0 K, for perfectly ordered crystals, without zero-point energy, spin–orbit coupling or a Hubbard U. VASP gives the energies, forces and stresses, and our own optimiser moves the atoms and the cell, with the stress corrected for the finite cutoff.", "caveats": ["This functional's exchange is a GGA's, which makes a magnetic insulator's gap far too narrow, or closes it. In our test rev-vdW-DF2 gave NiCl₂ 1.0 eV, where HSE06 gave 4.2.", "The ground state's runs didn't search the filling of the open d or f shell, so a state of lower energy, perhaps with a gap, may have been missed."]}, "notes": ["This functional's exchange is a GGA's, which makes a magnetic insulator's gap far too narrow, or closes it. In our test rev-vdW-DF2 gave NiCl₂ 1.0 eV, where HSE06 gave 4.2."], "caution": "Some of these results are doubtful; see the notes after them.", "values": {"volume_Å3_per_atom": 16.24, "density_g_per_cm3": 6.99, "formation_energy_eV_per_atom": -0.326, "band_gap_eV": 0.0, "magnetic_order": "ferromagnetic", "net_spin_moment_μB_per_formula_unit": 1.0, "largest_atomic_spin_moment_μB": 0.36}, "structure": {"cell": {"a": 5.446, "c": 13.272}, "sites": [["Co", "9d", 0.5, 0, 0.5], ["Sn", "3a", 0, 0, 0], ["Sn", "3b", 0, 0, 0.5], ["S", "6c", 0, 0, 0.2804]], "relaxed_in": "rVV10", "starting_structure": "a measured one from the Crystallography Open Database", "before_relaxation": {"space_group": "R-3m", "cell": {"a": 5.357, "c": 13.127}, "sites": [["Co", "9d", 0.5, 0, 0.5], ["Sn", "3a", 0, 0, 0], ["Sn", "3b", 0, 0, 0.5], ["S", "6c", 0, 0, 0.283]]}}, "measured": ["Measured at an unlisted temperature: a = 5.357 Å and c = 13.127 Å (Solid State Sciences 11, 513, 2009; COD 1528948). The relaxed volume is 4.5% larger. In the measured cell, the relaxed fractional coordinates put every atom within 0.04 Å of its measured place."], "notes_on_the_results": {"notes": ["Relaxed Co₃Sn₂S₂: space group R-3m, 7 atoms in the primitive cell, 16.24 Å³ per atom, 6.99 g/cm³", "Neighbours: Co has 2 S at 2.18 Å (180° apart), 4 Sn (2 at 2.71 and 2 at 2.72 Å) and 4 Co at 2.72 Å. Sn1 has 6 Co at 2.71 Å and 6 S at 3.22 Å [2 more S at 3.72 Å]. Sn2 has 6 Co at 2.72 Å and 2 S at 2.91 Å [6 more S at 3.49 Å]. S has 3 Co at 2.18 Å and 4 Sn (1 at 2.91 and 3 at 3.22 Å). The shortest Sn–Sn distance is 3.84 Å.", "Formation energy: −0.326 eV per atom, from ferromagnetic hcp Co (space group P6_3/mmc), grey Sn (space group Fd-3m) and orthorhombic S₈ (space group Fddd).", "Magnetism: ferromagnetic, with a net moment of 1.00 μB per formula unit (μ₀M = 0.103 T). The moments within atomic spheres, whose radii are about 0.4 of each atom's shortest bond and so grow with it, are Co 0.36 μB. DFT often gives a metal weak moments that the real one lacks, so these may not be real.", "This is the lowest state found from eight collinear starts. On the structure relaxed from parallel spins, rougher runs with fewer k-points give the states these energies in meV per Co, by the share of Co–Co pairs that are opposed: parallel, 0; all at 4.70 Å and none at 4.72 Å, +13.1; none at 4.70 Å and all at 4.72 Å (0.3 μB on only 2/3 of the Co), +17.6; no moments, +22. With each relaxed and with the full k-points, the best other state lies 12.7 meV per Co higher.", "Band gap (rVV10): none, so it is a metal. The density of states at the Fermi level, averaged over about 0.1 eV, is 0.33 per eV per atom. Its spin polarisation is 95%, in favour of the majority spin. It is a half-metal: the minority spin has a gap of 0.36 eV, with the Fermi level 0.23 eV above the gap's lower edge."]}, "run_times": {"this_calculation": ["VASP, rVV10 single point, 12 runs: from 45 s (7 atoms, 6×6×6 k-mesh, light settings) to 9.9 min (14 atoms, 108 k-points, spin-polarised, light settings) on 16 vCPUs, summing to 49 min.", "The learned potential PET-OMat, finite-difference Hessian to precondition DFT's relaxation, 2 runs: 12 s (7 atoms) and 12 s (14 atoms) on 4 vCPUs (AMD EPYC).", "VASP, rVV10 relaxation, 2 runs (spin-polarised, 3 steps): 5.4 min (7 atoms, 6×6×6 k-mesh) and 14 min (14 atoms, 108 k-points) on 16 vCPUs.", "VASP, rVV10 single point with band energies (7 atoms, 484 k-points, bands at 164 k-points, spin-polarised): 6.2 min on 16 vCPUs (Intel Xeon).", "Together these used 20 vCPU-hours."]}}